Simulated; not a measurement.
{"material": "rutile TiO₂ with 1 Be for Ti and 1 O vacancy in 8 formula units, in the lowest arrangement found, stress-free", "wanted": "its permittivity, soft modes and gap, as a capacitor's dielectric", "series": ["rutile TiO₂ with 1 M for Ti and 1 O vacancy in 8 formula units, in the lowest arrangement found, stress-free: M changes", "rutile TiO₂ with n times 1 Be for Ti and 1 O vacancy, in the lowest arrangement found, stress-free: the share changes", "rutile TiO₂ with 1 Be for Ti in 8 formula units, made neutral, in the lowest arrangement found, stress-free: what makes it neutral changes"], "method": "Plane-wave PAW DFT in VASP 6.6.1 (a patched build, r10 and r13), at 0 K and without spin, in a neutral periodic cell, Ti₇BeO₁₅. It has a cutoff of 600 eV, mostly the GW potentials, a correction for Pulay stress, and 16 k-points, moved a quarter of a step off Γ. The learned potential PET-MAD relaxed all 5 distinct arrangements of the added and missing atoms. It then searched for distortions from 184 shaken starts, and PBEsol relaxed its lowest 2 minima and went on from the lowest. The arrangements had two searches, of which the second and longer favoured symmetric ones, and replaced the first only if PBEsol put it 3 meV per formula unit lower. Each functional relaxed the atoms and the lattice itself, and went on downhill wherever a vibration at Γ was unstable, alone or with a strain, whose stiffness was taken from the learned potential. So only distortions with this cell's period were tried. Force constants are by central differences: along all 66 directions in PBEsol, and along the soft and polar ones (12 in r²SCAN+rVV10 and 16 in the LDA) in the others, with PBEsol's between the rest. Optical permittivities and Born charges are by perturbation theory, which VASP doesn't have for meta-GGAs. So each permittivity that is labelled r²SCAN+rVV10 has that functional's structure and forces, but PBEsol's optical part and Born charges on that structure. For fields of 1 MV/cm, the atoms are relaxed at fixed strain under the field's forces on their zero-field Born charges, with the symmetry that the field leaves. Gaps are on a finer mesh through Γ. A hybrid's is for the r²SCAN+rVV10 structure, as PBEsol's gap there plus the hybrid's change from it on a coarse mesh. The dielectric-dependent hybrid is PBE0 with its share of exact exchange set to 1 over PBEsol's mean optical permittivity there.", "definitions": "Permittivities are relative and at fixed strain, for one domain with classical ions at 0 K, and have no part from moving walls, hopping defects or carriers. a, b and c are the conventional axes of the ideal rutile structure, as this cell deforms them. Where it shears them, values along a, b and c are along the three perpendicular directions that lie nearest to them. A mean is a third of the trace. A numerical range is for every force constant being 0.1 eV/Å² stiffer or softer, and a permittivity is given as over a value where a direction that carries a dipole is too flat to resolve. The permittivity between two fields is the change in electric displacement over the change in field, each applied to the relaxed cell. An axis's soft mode is the lowest transverse vibration that gives at least a tenth of the ions' permittivity along it, or else the one that gives most. Where several give about a tenth, a slight change in the forces can change which that is. A negative frequency is an imaginary one. A polar distortion is one that allows a polarisation which the ions on their ideal sites wouldn't, and may be only a dopant's off-centring. Shifts are from the nearest ideal sites, less the anions' mean shift. Their polarisation has no part from the electrons, and includes that of the atoms that move around a dopant or vacancy, which isn't ferroelectricity. Space groups hold within 0.012 Å, and coordinations are Hoppe's effective ones. A cell's framework is the bonds of the cations on Ti's sites, up to 1.3 times each one's mean length. The cell counts as its phase while it keeps most of the ideal framework's bonds, gains few others, and keeps roughly its shape, so it may be tilted, distorted, or rebuilt around a dopant.", "known_errors": ["Against measurements, where the first method is judged by marks that were set beforehand. In these checks alone, a cell with any polar distortion counts as having a 1/ε of 0, since none of the measured crystals is ferroelectric.", "1/ε of rutile, anatase, SnO₂ and GeO₂ at room temperature, in r²SCAN+rVV10, PBEsol and the LDA: 7 values are off by a mean 27%, 31% and 21%, or with signs −23%, −31% and −19% (mark 20%). That misses.", "1/ε of rutile, titanates and BaZrO₃ under 50 K, in r²SCAN+rVV10, PBEsol and the LDA: 6 values are off by a mean 32%, 49% and 31%, or with signs −27%, −49% and −2.7% (mark 20%). That misses.", "1/ε between undoped oxides or their axes, in r²SCAN+rVV10, PBEsol and the LDA: 20 changes are off by 23%, 24% and 26% of their mean size (mark 50%); the sign is right in 20, 20 and 20 of 20 (mark 80%). That passes. Scored again afterwards, with each polar cell's own permittivity: 20 changes are off by 24%, 26% and 26% of their mean size; the sign is right in 20, 19 and 20 of 20.", "1/ε with doping or alloying, in rutile, perovskites and MgO, where Al in rutile has only a sign, in r²SCAN+rVV10, PBEsol and the LDA: 7 changes are off by 132%, 122% and 136% of their mean size (mark 50%); the sign is right in 8, 5 and 7 of 10 (mark 80%). That misses. Scored again afterwards, with each polar cell's own permittivity: 7 changes are off by 62%, 72% and 63% of their mean size; the sign is right in 8, 6 and 7 of 10.", "SrTiO₃'s permittivity between ±1 MV/cm at room temperature, from a fit that is probably extrapolated, and which of two directions in rutile a field lowers more, in r²SCAN+rVV10, PBEsol and the LDA: 1 value is off by 39%, 54% and 17%, or with signs 39%, 54% and 17% (mark 30%); the sign is right in 1, 1 and 1 of 1 (mark 100%). That misses.", "Undoped oxides' soft modes at room temperature, in r²SCAN+rVV10, PBEsol and the LDA: 11 values are off by a mean 17%, 27% and 15%, or with signs −14%, −27% and −9% (mark 15%). That misses.", "Undoped oxides' lattice constants at room temperature, in r²SCAN+rVV10, PBEsol and the LDA: 12 values are off by a mean 0.2%, 0.3% and 1.2%, or with signs −0.2%, −0.3% and −1.2% (mark 0.5%). That passes.", "Undoped oxides' optical permittivity, which for the first method is PBEsol's on its structure, in r²SCAN+rVV10, PBEsol and the LDA: 7 values are off by a mean 15%, 16% and 15%, or with signs 15%, 16% and 15% (mark 10%). That misses.", "Undoped oxides' gaps, mostly optical ones, in HSE06, the dielectric-dependent hybrid, r²SCAN+rVV10, PBEsol and the LDA: 18 values are off by a mean 8%, 6%, 29%, 42% and 40%, or with signs −2.6%, 3.0%, −29%, −42% and −40% (mark 10%); 11 changes are off by 38%, 20%, 38%, 48% and 43% of their mean size (mark 50%); the sign is right in 10, 11, 10, 9 and 10 of 11 (mark 80%). That passes.", "Undoped rutile TiO₂ is much too soft here. Its permittivity in r²SCAN+rVV10 is about 270 along a and 440 along c, against a measured 90 and 167 at room temperature, and 115 and 251 at 4 K (Samara and Peercy). So it probably turns polar too readily with strain or dopants. In PBEsol even the stress-free crystal distorts, by its vibration at (½, ½, ¼), which the real one doesn't.", "A ferroelectric cell's permittivity is that of one frozen domain. So a dopant or strain that makes it more polar can lower it here, and yet raise it at room temperature, by bringing the Curie point nearer. No such permittivity has a check against measurements.", "A finer k-mesh moved a soft mode's force constant by up to 0.1 eV/Å² in rutile, anatase and SrTiO₃, which is about 3% of a permittivity of 100, and 30% of one of 1,000. Equivalent axes can differ by as much. Four cases were repeated whole on finer meshes, which moved their gaps by under 1%.", "In the first 63 repeats in Quantum ESPRESSO, with other potentials, PBEsol's 1/ε differed by a median 3%. Soft crystals differed more: KTaO₃'s permittivity was about 330 here and 2,500 there, and BaO's 109 and 75.", "A doped cell is one arrangement, and not an average over them. So the arrangement, and the cell's shape, can decide the sign of a change, and of a trend with the share.", "The learned potential slightly favours polar forms. Of the first 135 cells that were searched again from another seed, two ended lower, by 1 and 4 meV per formula unit. "], "doubts": ["Some of these results are doubtful; see the notes after them."], "static_permittivity_along_a_b_c": {"r²SCAN+rVV10": [45.0, 48.1, 53.0], "PBEsol": [48.7, 52.5, 60.1], "LDA": [43.4, 46.3, 51.7]}, "mean_static_permittivity": {"r²SCAN+rVV10": 48.7, "PBEsol": 53.8, "LDA": 47.1}, "principal_static_permittivities": {"r²SCAN+rVV10": [39.3, 49.7, 57.2], "PBEsol": [41.8, 55.6, 64.0], "LDA": [38.5, 48.9, 53.9]}, "optical_permittivity_along_a_b_c": {"PBEsol on the r²SCAN+rVV10 structure": [5.91, 5.9, 6.73], "PBEsol": [5.86, 5.85, 6.69], "LDA": [6.0, 5.99, 6.81]}, "along c (the most polarisable axis in PBEsol)": {"static_permittivity's_numerical_range": {"r²SCAN+rVV10": [52.0, 54.1], "PBEsol": [58.7, 61.6], "LDA": [50.7, 52.8]}, "permittivity_between_fields_of_±1_MV_per_cm": {"r²SCAN+rVV10": 52.7, "PBEsol": 59.4, "LDA": 51.4}, "polarisation_gained_in_each_field_uC_per_cm2": {"r²SCAN+rVV10": [4.53, 4.62], "PBEsol": [5.12, 5.23], "LDA": [4.44, 4.49]}, "energy_stored_in_each_field_J_per_cm3": {"r²SCAN+rVV10": [2.24, 2.29], "PBEsol": [2.53, 2.6], "LDA": [2.2, 2.23]}}, "soft_mode_along_a_b_c_per_cm": {"r²SCAN+rVV10": [106, 106, 154], "PBEsol": [100, 99, 145], "LDA": [129, 245, 146]}, "its_share_of_the_ions'_permittivity": {"r²SCAN+rVV10": [0.15, 0.11, 0.37], "PBEsol": [0.14, 0.12, 0.39], "LDA": [0.12, 0.2, 0.16]}, "the_cell's_lowest_and_highest_optical_vibration_per_cm": {"PBEsol": [99, 942]}, "gap_eV": {"r²SCAN+rVV10": 2.75, "PBEsol": 2.38, "LDA": 2.34, "HSE06": 3.96, "dielectric-dependent hybrid": 3.87}, "dielectric-dependent_hybrid's_share_of_exact_exchange": 0.162, "space_group": {"r²SCAN+rVV10": "P1, with a polar distortion", "PBEsol": "P1, with a polar distortion", "LDA": "P1, with a polar distortion"}, "a_b_c_A": {"r²SCAN+rVV10": [4.606, 4.631, 2.932], "PBEsol": [4.617, 4.644, 2.923], "LDA": [4.568, 4.588, 2.903]}, "angles_deg": {"r²SCAN+rVV10": [89.6, 89.5, 88.3], "PBEsol": [89.6, 89.4, 88.1], "LDA": [89.7, 89.5, 88.3]}, "volume_per_formula_unit_A3": {"r²SCAN+rVV10": 31.26, "PBEsol": 31.32, "LDA": 30.41}, "mean_polar_shift_of_Ti_along_a_b_c_A": {"r²SCAN+rVV10": [-0.005, -0.014, -0.099], "PBEsol": [-0.006, -0.012, -0.104], "LDA": [-0.003, -0.009, -0.096]}, "polarisation_of_the_ions'_shifts_by_formal_charges_uC_per_cm2": {"r²SCAN+rVV10": 22.5, "PBEsol": 23.1, "LDA": 21.5}, "what_explains_them_in_r²SCAN+rVV10": {"by_element": {"Be": {"mean_bond_A": 1.558, "shortest_bond_A": 1.531, "coordination": 3.0, "largest_shift_A": 0.92, "mean_PBEsol_born_charge_along_a_b_c_e": [2.31, 1.69, 2.61]}, "Ti": {"mean_bond_A": 1.923, "shortest_bond_A": 1.742, "coordination": 5.3, "largest_shift_A": 0.36, "mean_PBEsol_born_charge_along_a_b_c_e": [5.39, 5.38, 6.28]}, "O": {"largest_shift_A": 0.17, "mean_PBEsol_born_charge_along_a_b_c_e": [-2.67, -2.62, -3.11]}}, "framework's_bonds": {"ideal": 45, "lost": 2, "new": 0}, "cations_on_the_sites_beside_each_anion_vacancy": ["Be Ti Ti"], "valence_edge": {"over_the_mean_potential_at_the_oxygen_cores_eV": 122.57, "elements'_shares": {"O": 0.96}}, "conduction_edge": {"over_the_mean_potential_at_the_oxygen_cores_eV": 125.32, "elements'_shares": {"Ti": 0.94, "O": 0.06}}}, "changes": {"from": "rutile TiO₂, stress-free", "1000 over the mean static permittivity": {"r²SCAN+rVV10": 17.4, "PBEsol": 16.5, "LDA": 17.1, "methods_agree_on_the_sign": "yes"}, "the permittivity between fields of ±1 MV/cm along the most polarisable axis": {"r²SCAN+rVV10": -251.3, "PBEsol": -355.6, "LDA": -220.6, "methods_agree_on_the_sign": "yes"}, "the gap, in eV": {"r²SCAN+rVV10": 0.54, "PBEsol": 0.51, "LDA": 0.5, "HSE06": 0.56, "dielectric-dependent hybrid": 0.87, "methods_agree_on_the_sign": "yes"}}, "wholly_in_r²SCAN+rVV10": {"method": "The same structure and force constants, with r²SCAN+rVV10's own optical permittivity and Born charges, from finite fields on a k-mesh of their own. In tests in PBEsol, such meshes made the optical permittivity 2 to 3% too low.", "static_permittivity_along_a_b_c": [43.3, 46.0, 50.4], "optical_permittivity_along_a_b_c": [5.25, 5.22, 5.98]}, "r²SCAN+rVV10_structure": {"cell_A": [[4.674, 4.699, 0.037], [4.537, -4.562, 0.005], [-4.633, -0.089, -5.886]], "fractional_positions": {"Be": "0.2651 0.9530 0.7382", "Ti": "0.1349 0.6371 0.2813; 0.9010 0.3827 0.7825; 0.2343 0.2596 0.5039; 0.6230 0.1397 0.2850; 0.0580 0.9877 0.9987; 0.7316 0.7381 0.4945; 0.5081 0.5001 0.9883", "O": "0.3704 0.1701 0.7446; 0.3842 0.5564 0.7445; 0.0584 0.7586 0.5083; 0.4481 0.7335 0.4715; 0.1121 0.3064 0.2367; 0.1169 0.9201 0.2370; 0.2032 0.4969 0.9987; 0.8830 0.0653 0.7570; 0.8741 0.6792 0.7551; 0.5503 0.2439 0.4993; 0.9441 0.2487 0.5033; 0.6367 0.4163 0.2452; 0.3251 0.9925 0.9834; 0.6330 0.8201 0.2422; 0.8094 0.4942 0.0007"}}, "notes_on_the_results": {"doubts": ["In r²SCAN+rVV10, PBEsol and the LDA the cell is polar, so its permittivity may be a frozen ferroelectric's, and far from that at room temperature."]}, "run_times": ["a search with the learned potential PET-MAD, 4 runs (23 atoms): 106 to 137 s each on 16 vCPUs (AMD EPYC).", "a search with the learned potential PET-MAD, 4 runs (23 atoms): 153 to 282 s each on 32 vCPUs (AMD EPYC).", "PBEsol relaxation in VASP, 21 runs (23 atoms): 51 to 340 s each on 16 vCPUs (AMD EPYC, Intel Xeon).", "PBEsol forces on displaced atoms in VASP, 35 runs (23 atoms): 615 to 1,565 s each on 16 vCPUs (AMD EPYC, Intel Xeon).", "r²SCAN+rVV10 relaxation in VASP, 8 runs (23 atoms): 379 to 1,269 s each on 16 vCPUs (AMD EPYC, Intel Xeon).", "PBEsol permittivity and Born charges by perturbation theory in VASP, 7 runs (23 atoms): 398 to 765 s each on 16 vCPUs (AMD EPYC, Intel Xeon).", "r²SCAN+rVV10 forces on displaced atoms in VASP, 22 runs (23 atoms): 373 to 1,649 s each on 16 vCPUs (AMD EPYC, Intel Xeon).", "LDA relaxation in VASP, 7 runs (23 atoms): 69 to 986 s each on 16 vCPUs (AMD EPYC, Intel Xeon).", "LDA forces on displaced atoms in VASP, 17 runs (23 atoms): 72 to 1,388 s each on 16 vCPUs (AMD EPYC, Intel Xeon).", "r²SCAN+rVV10 relaxation under constant forces in VASP, 2 runs (23 atoms): 752 to 782 s each on 16 vCPUs (AMD EPYC, Intel Xeon).", "r²SCAN+rVV10 levels on a fine mesh in VASP (23 atoms): 526 s on 16 vCPUs (AMD EPYC).", "PBEsol relaxation under constant forces in VASP, 2 runs (23 atoms): 227 to 263 s each on 16 vCPUs (AMD EPYC).", "PBEsol levels on a fine mesh in VASP, 6 runs (23 atoms): 162 to 320 s each on 16 vCPUs (AMD EPYC, Intel Xeon).", "LDA permittivity and Born charges by perturbation theory in VASP (23 atoms): 881 s on 16 vCPUs (AMD EPYC).", "LDA relaxation under constant forces in VASP, 2 runs (23 atoms): 232 to 251 s each on 16 vCPUs (AMD EPYC).", "LDA levels on a fine mesh in VASP (23 atoms): 252 s on 16 vCPUs (Intel Xeon).", "HSE06 single point in VASP, 5 runs (23 atoms): 456 to 705 s each on 32 vCPUs (AMD EPYC, Intel Xeon).", "dielectric-dependent hybrid single point in VASP (23 atoms): 477 s on 32 vCPUs (AMD EPYC).", "r²SCAN+rVV10 permittivity and Born charges in finite fields in VASP (23 atoms): 1,025 s on 32 vCPUs (Intel Xeon)."]}